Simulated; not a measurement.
{"formula": "Ba2Ti2Fe2As4O", "space_group": "I4/mmm", "property": "magnetic ground state among collinear orders", "method": {"name": "r²SCAN", "program": "dft", "known_error": "On metals of V to Ni other than oxides and halides in our tests, it told rightly whether a magnet has a net moment or is an antiferromagnet in 82 of 96, made strong magnets' net moments 14% too large on average, and gave moments to 13 of 22 that have no magnetic order. Its competing phases and elements may have used one too. Put on one zero, their energies agreed within 0.13 meV per atom in nine of ten, but about one magnetic run in fifty ended in another state."}, "notes": ["The moments are spins alone, and a site's is that within a sphere whose radius is about 0.4 of its atom's shortest bond.", "The polarisation is averaged over about 0.1 eV.", "Moments that are too large can reverse the polarisation's sign, as they do in iron.", "In our tests r²SCAN made most magnetic metals' net moments too large, a few by over half. A weak moment can be several times too large, and even a large one may not be real.", "In square sheets of Fe in tetrahedra, r²SCAN gives moments that are too large, and often a gap. Real crystals with such sheets are mostly metals, with smaller moments or, as in FeSe and LiFeAs, no magnetic order."], "caution": "Some of these results are doubtful; see the notes after them.", "values": {"magnetic_order": "ferrimagnetic", "kind_of_order_is_decided_in_this_method": true, "net_moment_μB_per_formula_unit": 1.25, "magnetisation_T": 0.064, "site_moments_μB": {"Ti": 0.38, "Fe": [2.91, -2.91]}, "spin_polarisation_at_fermi_level_percent": 27, "list_of_orders": [{"order": "the ground state's order (spins opposed in half of the Fe–Fe pairs at 2.84 Å, all at 4.01 Å and all at 14.16 Å)", "energy_meV_per_magnetic_atom": -238}, {"order": "spins opposed in half of the Fe–Fe pairs at 2.84 Å, all at 4.01 Å and none at 14.16 Å", "energy_meV_per_magnetic_atom": -225}, {"order": "spins opposed in half of the Fe–Fe pairs at 2.84 Å, half at 4.01 Å and half at 14.16 Å", "energy_meV_per_magnetic_atom": -135}, {"order": "spins opposed in 1/4 of the Fe–Fe pairs at 2.84 Å, half at 4.01 Å and all at 14.16 Å", "energy_meV_per_magnetic_atom": -74}, {"order": "spins opposed in all of the Fe–Fe pairs at 2.84 Å, none at 4.01 Å and none at 14.16 Å", "energy_meV_per_magnetic_atom": -11.7}, {"order": "parallel spins", "energy_meV_per_magnetic_atom": 0}]}, "structure": {"cell": {"a": 4.043, "c": 27.907}, "sites": [["Ba", "4e", 0, 0, 0.132], ["Ti", "4c", 0, 0.5, 0], ["Fe", "4d", 0, 0.5, 0.25], ["As", "4e", 0, 0, 0.2991], ["As", "4e", 0, 0, 0.4362], ["O", "2a", 0, 0, 0]], "relaxed_in": "r²SCAN", "starting_structure": "a measured one from the Crystallography Open Database"}, "ground_state": {"method": "r²SCAN", "program": "dft", "energy_above_hull_meV_per_atom": 1}, "notes_on_the_results": {"notes": ["By their coarse meshes of k-points, the list's energies can be several meV off.", "Spins are opposed in half of the Fe–Fe pairs at 2.86 Å and in all at 4.04 Å. The pairs that O bridges at over 140° are Ti–O–Ti at 4.04 Å (180°), all parallel.", "This is the lowest state found from nine collinear starts. The list's distances and energies, per Fe, are from rougher runs with fewer k-points, on the structure relaxed from parallel spins. With the two compared states relaxed and with the full k-points, this state lies 274 meV per Fe below parallel spins. The list leaves out further states, from −4.1 up.", "In its magnetic order, a distortion strains the crystal by up to 0.7%, which is averaged out in the structure that is given."]}}